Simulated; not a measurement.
{"formula": "YSc5Mg4", "space_group": "P4/mmm", "property": "relaxed structure and formation energy", "method": {"name": "r²SCAN", "program": "dft", "known_error": "On alloys and other crystals with few anions or none in our tests, it missed measured formation enthalpies by 0.05 eV per atom and volumes by 1.5% on average. Its competing phases and elements may have used any of our builds. Put on one zero, their energies agreed within 0.13 meV per atom in nine of ten, but about one magnetic run in fifty ended in another state."}, "notes": ["A learned potential took the relaxation's first steps, and DFT finished it. No distortion of lower symmetry was looked for, except any that an order of spins or orbitals brings, so the crystal may be unstable against one.", "The hull is built from a list of measured and predicted phases of these elements, in the same method. Most of those were relaxed by a learned potential and then loosely by DFT, which in a few left the potential's cell as it was.", "In our tests the cohesive energies of 22 transition metals missed by 0.4 eV per atom on average, and a compound carries its elements' errors in proportion.", "The states at the Fermi level are averaged over about 0.1 eV.", "A label such as Sc1 counts that element's sites, in the structure's order.", "The formation energy is relative to hcp Y (ferromagnetic in r²SCAN, unlike the real metal; the moments lower that metal by about 40 meV per Y atom), hcp Sc (ferromagnetic in r²SCAN, unlike the real metal; the moments lower that metal by about 40 meV per Sc atom) and hcp Mg.", "Our list of phases has no other structure of this formula, so none was compared."], "caution": "Some of these results are doubtful; see the notes after them.", "structure": {"cell": {"a": 3.57, "c": 19.235}, "sites": [["Y", "1a", 0, 0, 0], ["Sc", "1d", 0.5, 0.5, 0.5], ["Sc", "2h", 0.5, 0.5, 0.1209], ["Sc", "2h", 0.5, 0.5, 0.3105], ["Mg", "2g", 0, 0, 0.2162], ["Mg", "2g", 0, 0, 0.4052]], "relaxed_in": "r²SCAN", "before_relaxation": {"source": "a calculated one from the Alexandria database", "space_group": "P4/mmm", "cell": {"a": 3.551, "c": 19.293}, "sites": [["Y", "1a", 0, 0, 0], ["Sc", "1d", 0.5, 0.5, 0.5], ["Sc", "2h", 0.5, 0.5, 0.1198], ["Sc", "2h", 0.5, 0.5, 0.3097], ["Mg", "2g", 0, 0, 0.2152], ["Mg", "2g", 0, 0, 0.4045]]}}, "values": {"formation_energy_eV_per_atom": -0.015, "energy_above_hull_meV_per_atom": 34, "cohesive_energy_eV_per_atom": 3.13, "band_gap_eV": 0.0, "states_at_fermi_level_per_eV_per_atom": 0.96, "unenhanced_sommerfeld_coefficient_mJ_per_K2_per_mol_of_atoms": 2.27, "density_g_per_cm3": 2.78, "volume_Å3_per_atom": 24.51, "magnetic_order": "ferrimagnetic", "kind_of_order_is_decided_in_this_method": false, "net_moment_μB_per_formula_unit": 0.25, "dimensions_of_bonding": 3, "is_polar": false, "nearest_neighbours_Å": {"Sc–Mg": 3.11, "Y–Sc": 3.43}, "neighbours": {"Y": "8 Sc at 3.43 Å and 4 Y at 3.57 Å [cuboctahedron]", "Sc1": "8 Mg at 3.11 Å and 6 Sc (4 at 3.57 and 2 at 3.64 Å)", "Sc2": "4 Mg at 3.12 Å, 4 Y at 3.43 Å and 5 Sc (4 at 3.57 and 1 at 3.65 Å)", "Sc3": "8 Mg at 3.11 Å and 6 Sc (4 at 3.57, 1 at 3.64 and 1 at 3.65 Å)", "Mg1": "8 Sc (4 at 3.11 and 4 at 3.12 Å) and 5 Mg (4 at 3.57 and 1 at 3.64 Å)", "Mg2": "8 Sc at 3.11 Å and 6 Mg (4 at 3.57, 1 at 3.64 and 1 at 3.65 Å)"}, "lowest_mixture_of_other_formulas": [{"formula": "Sc4Mg3", "space_group": "I4/mmm", "share_of_atoms": 0.467, "formation_energy_eV_per_atom": -0.036, "structure_is_from": "Alexandria"}, {"formula": "YMg2", "space_group": "P6_3/mmc", "share_of_atoms": 0.3, "formation_energy_eV_per_atom": -0.108, "structure_is_from": "the Materials Project"}, {"formula": "Sc", "share_of_atoms": 0.233}], "energy_above_that_mixture_meV_per_atom": 34}, "notes_on_the_results": {"notes": ["Another order lies about as low in the rougher runs, and the net moment is small, so the kind of order isn't decided.", "DFT often gives a metal weak moments that the real one lacks, so this one's may not be real.", "In its magnetic order, a distortion strains the crystal by up to 0.6%, which is averaged out in the structure that is given."]}, "run_times": {"relaxation_and_ground_state": ["The learned potential PET-MAD, first guess at the structure, which DFT may not use (10 atoms): 11 s on 4 vCPUs (AMD EPYC).", "r²SCAN single point, 11 runs (10 atoms): from 11 s (196 k-points, light settings) to 48 s (196 k-points, spin-polarised, light settings) on 4 vCPUs (AMD EPYC), summing to 6.4 min.", "r²SCAN single point, 16 runs (spin-polarised): from 21 s (10 atoms, 392 k-points) to 62 s (20 atoms, 100 k-points, light settings) on 16 vCPUs (AMD EPYC), summing to 11 min.", "r²SCAN relaxation, 4 runs (spin-polarised): from 31 s (10 atoms, 162 k-points, 4 steps) to 1.7 min (20 atoms, 200 k-points, 4 steps) on 16 vCPUs (AMD EPYC), summing to 5.2 min.", "r²SCAN single point, 9 runs (20 atoms, spin-polarised, light settings): from 45 s (100 k-points) to 69 s (98 k-points) on 16 vCPUs (AMD EPYC), summing to 8.9 min.", "r²SCAN single point with band energies (20 atoms, 200 k-points, bands at 126 k-points, spin-polarised): 2.0 min on 16 vCPUs (AMD EPYC).", "Together these used 7.7 vCPU-hours."]}}